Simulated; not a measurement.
{"formula": "NaLi3(NH2)4", "space_group": "I-4", "property": "elastic stiffness", "method": {"name": "r²SCAN, from the stresses under strains of about 1% with the atoms relaxed, at 0 K", "program": "dft", "known_error": "In our tests of r²SCAN on semiconductors and insulators without moments, the bulk modulus was typically 6% from the measured one (167 crystals), and the shear modulus 4%, mostly too high (57)."}, "notes": ["The constants are the independent ones, in Voigt's notation, with x along a and y in the plane of a and b.", "The first three moduli are a polycrystal's, as Hill's means of Reuss's and Voigt's bounds, and they give the sound speeds and the Debye temperature. The hydrostatic bulk modulus is a single crystal's, in the limit of zero pressure. The minimum conductivity is Cahill's estimate of what vibrations alone would carry in the same solid fully disordered, at high temperature, and isn't the crystal's.", "An elastically stable crystal can still have unstable vibrations.", "The remaining notes are on the crystal's structure and ground state.", "The gap in r²SCAN is typically 20 to 30% too narrow, by our tests."], "caution": "Some of these results are doubtful; see the notes after them.", "structure": {"cell": {"a": 4.993, "c": 11.474}, "sites": [["Na", "2a", 0, 0, 0], ["Li", "2c", 0, 0.5, 0.25], ["Li", "4e", 0, 0, 0.2386], ["N", "8g", 0.2322, 0.2584, 0.3519], ["H", "8g", 0.0771, 0.6767, 0.6383], ["H", "8g", 0.0958, 0.2566, 0.4184]], "relaxed_in": "r²SCAN", "starting_structure": "a calculated one from the Materials Project"}, "values": {"bulk_modulus_GPa": 22.7, "shear_modulus_GPa": 10.0, "young_modulus_GPa": 26.1, "poisson_ratio": 0.31, "elastically_stable": true, "elastic_constants_GPa": {"C11": 43.0, "C12": 13.6, "C13": 12.6, "C33": 40.5, "C44": 4.6, "C66": 20.9, "C16": -1.3}, "density_g_per_cm3": 1.25, "hydrostatic_bulk_modulus_GPa": 22.7, "bulk_modulus_bounds_GPa": [22.7, 22.7], "shear_modulus_bounds_GPa": [8.1, 11.9], "universal_anisotropy_index": 2.4, "bulk_over_shear_modulus": 2.28, "young_moduli_along_x_y_z_GPa": [36.6, 36.6, 34.9], "linear_compressibilities_along_x_y_z_per_TPa": [14.1, 14.1, 15.9], "longitudinal_sound_speed_km_per_s": 5.36, "transverse_sound_speed_km_per_s": 2.82, "mean_sound_speed_km_per_s": 3.15, "debye_temperature_K": 452, "minimum_lattice_thermal_conductivity_W_per_m_K": 1.4}, "ground_state": {"method": "r²SCAN", "program": "dft", "energy_above_hull_meV_per_atom": 0, "magnetic_order": "none"}, "notes_on_the_results": {"notes": ["The crystal is so anisotropic that its polycrystal's shear modulus, and what follows from that, is only a rough guide."]}, "run_times": {"this_property": ["r²SCAN relaxation in a fixed cell for the elastic constants, 5 runs (16 atoms, 128 k-points): from 9 s (3 steps) to 26 s (8 steps) on 16 vCPUs (AMD EPYC), summing to 85 s."]}}